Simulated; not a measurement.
{"formula": "Mg3(BO3)2", "space_group": "Pnnm", "property": "effective masses", "method": {"name": "r²SCAN without spin–orbit coupling or phonons, as the bare bands' conductivity masses, averaged over each edge's carriers at 300 K", "program": "The DFT code and BoltzTraP2 26.3.1"}, "notes": ["A carrier's mass is the harmonic mean over directions.", "The distance to the next band is the least at one k-point, among the states within 0.1 eV of the edge.", "Coordinates of k are in the reciprocal axes of the conventional cell.", "The remaining notes are on the crystal's structure and ground state.", "The gap in r²SCAN is typically 20 to 30% too narrow, by our tests."], "caution": "Some of these results are doubtful; see the notes after them.", "values": {"electron_mass_mₑ": 0.46, "electron_masses_by_direction_mₑ": {"along b": 0.37, "along c": 0.52, "along a": 0.53}, "electron_density_of_states_mass_mₑ": 0.46, "effective_density_of_conduction_states_at_300_K_per_cm3": 7.8e+18, "conduction_bottom_at": "Γ", "distance_to_the_next_conduction_band_eV": 0.88, "hole_mass_mₑ": 4.7, "hole_masses_by_direction_mₑ": {"along a": 2.2, "along c": 8.9, "along b": 16}, "hole_density_of_states_mass_mₑ": 8.0, "effective_density_of_valence_states_at_300_K_per_cm3": 5.6e+20, "valence_top_at": "near k = (0.43, 0, 0)", "distance_to_the_next_valence_band_eV": 0.0}, "structure": {"cell": {"a": 4.499, "b": 5.39, "c": 8.41}, "sites": [["Mg", "2a", 0, 0, 0], ["Mg", "4f", 0, 0.5, 0.1867], ["B", "4g", 0.4539, 0.2555, 0], ["O", "4g", 0.2508, 0.6793, 0], ["O", "8h", 0.2019, 0.7044, 0.3609]], "relaxed_in": "r²SCAN", "starting_structure": "a measured one from the Crystallography Open Database"}, "ground_state": {"method": "r²SCAN", "program": "dft", "energy_above_hull_meV_per_atom": 0, "magnetic_order": "none"}, "notes_on_the_results": {"on_the_method": {"known_error": "We have no test on bands as narrow as its holes', whose masses depend strongly on the functional, and whose real carriers often hop as small polarons, while in our tests the electrons' masses of 12 semiconductors were 8% off HSE06's."}}, "run_times": {"this_property": ["r²SCAN single point with band energies, 6 runs (22 atoms, 48 k-points): from 4 s (bands at 56 k-points) to 19 s (bands at 320 k-points) on 16 vCPUs (AMD EPYC), summing to 69 s.", "r²SCAN single point with band energies (22 atoms, 48 k-points, bands at 1 k-point): 6 s on 4 vCPUs (AMD EPYC).", "BoltzTraP2, band interpolation and Boltzmann transport (22 atoms, 5 bands, 651 irreducible k-points): 24 s on 4 vCPUs (AMD EPYC).", "Together these used 20 vCPU-minutes."]}}